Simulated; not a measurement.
{"formula": "Ba2TaVS6", "space_group": "C2/m", "property": "altermagnetism and spin splitting", "method": {"name": "r²SCAN", "program": "dft", "known_error": "Its classing of a given order agreed with a second analysis for all 137 antiferromagnets in our tests, so it is as sure as the calculated order and structure."}, "notes": ["These values belong to the calculated collinear order, which may well not be the real one, and another order would have others.", "The values leave out spin–orbit coupling.", "The remaining notes are on the crystal's structure and ground state.", "r²SCAN can choose the wrong magnetic order, or give one to a crystal that really has none."], "caution": "The crystal's structure or ground state is in some doubt; see the notes after the results.", "values": {"is_altermagnet": false, "largest_spin_moment_within_a_sphere_μB": 1.52}, "structure": {"cell": {"a": 11.902, "b": 6.807, "c": 12.315, "beta": 112}, "sites": [["Ba", "4i", 0.1282, 0, 0.3698], ["Ba", "4i", 0.2869, 0, 0.8753], ["Ta", "2a", 0, 0, 0], ["Ta", "2d", 0, 0.5, 0.5], ["V", "4i", 0.425, 0, 0.2448], ["S", "4i", 0.2186, 0, 0.0991], ["S", "4i", 0.3664, 0, 0.6087], ["S", "8j", 0.016, 0.2507, 0.8654], ["S", "8j", 0.1224, 0.2537, 0.6397]], "relaxed_in": "r²SCAN", "starting_structure": "a calculated one from the Alexandria database"}, "ground_state": {"method": "r²SCAN", "program": "dft", "energy_above_hull_meV_per_atom": 25, "magnetic_order": "antiferromagnetic", "kind_of_order_is_decided_in_this_method": false}, "notes_on_the_results": {"notes": ["In the calculated order, spins are opposed in all of the V–V pairs at 5.86 Å and in half at 6.81 Å. The real crystal's pattern can be another.", "It isn't an altermagnet, since a translation takes one spin's atoms to the other's, which makes the two spins' bands the same at every k-point. None of the orders that were searched is one.", "The remaining notes are on the crystal's structure and ground state.", "The crystal's relaxation began in space group R-3m with 20 atoms in the primitive cell, and didn't keep that symmetry.", "The magnetic order is undecided, since the states that were compared may fill their orbitals differently.", "The ground state's band edges weren't searched for again with spin–orbit coupling, so its gap with that may be too wide.", "Calculated moments can open a gap as narrow as this crystal's in one that is really a metal, as r²SCAN's do in TaSe₂, though a real gap may also be wider."]}}